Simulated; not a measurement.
{"material": "amorphous SiO₂/largely crystalline HfO₂ with an oxide layer of 75% Ba and 25% Ag", "family": "dipole layers between amorphous silica and largely crystalline hafnia", "design": {"dopant": "Ba", "codopant": "Ag", "share": 25}, "added_cations_1e14_per_cm2": {"Ag": 1.81, "Ba": 5.44}, "method": "Learned potentials made this structure. NEP89 quenched the two films, and PET-MAD relaxed them, and then, with every mass set to 25 u, melted the middle of the stack at 5000 K, held it at 3200 K for 4.5 ps, cooled it to 1400 K in 9 ps and then to 100 K, and relaxed it. r²SCAN at 500 eV (PAW, Γ point, dipole correction) then relaxed it for up to 12 steps, towards 0.12 eV/Å. Atoms tagged 0 stayed where the potentials put them, and those tagged 2 moved as one body. The undoped stacks' and crystalline oxides' values were calculated beforehand in the DFT code, with the same PAW files. A threshold shift is the vacuum step of a blank, which is the same stack with a layer of HfO₂, less this stack's.", "check_against_measurements": "This method missed its check: for six elements, differences between mean shifts were 0.32 V off, where 0.25 was allowed and predicting no change gives 0.44. That supports a large change's direction, and not its size. The other quantities are unchecked. No measured shift was compared for Ag. No measured shift was compared for Ba.", "limits": "There is no silicon channel, gate metal or fixed charge, and the layer was put at the interface by hand. The potentials have no explicit long-range electrostatics. PET-MAD's energies favour large dipoles more than r²SCAN's do, so it probably exaggerates differences between layers. The slab's free faces can set its gap. The melt's height is fixed by an assumed volume for each oxide, which the added thickness mostly repeats.", "note": "This is one small glass. Its step scatters from glass to glass by 0.6 to 1.2 V, depending on the layer, so only the mean of many is a prediction. A state's shares are as the DFT code divides it among the atoms, and another division would give other shares.", "zero_of_the_shifts": "The blank only adds HfO₂ to HfO₂, which should shift nothing, yet its vacuum step lies 0.26 ± 0.05 V from that of the stack with no layer, for an unknown cause. So the zero of these shifts is unsure by about that much, and those from the blank were mostly more negative than the measured ones.", "threshold_shift_of_all_cells_V": {"mean": -1.365, "standard_error": 0.095, "cells": 126, "mean_from_the_stack_with_no_layer": -1.102}, "r2SCAN": {"vacuum_step_hafnia_less_silica_eV": -0.574, "slab_gap_eV": 3.364, "highest_filled_state_shares": {"O": 0.54, "Si": 0.01, "Hf": 0.02, "Ag": 0.42, "Ba": 0.01}, "lowest_empty_state_shares": {"O": 0.53, "Si": 0.04, "Hf": 0.16, "Ag": 0.21, "Ba": 0.07}, "threshold_shift_V": -0.516, "largest_force_left_eV_per_angstrom": 0.051, "dopants": {"Ag": {"effective_coordination_number": 2.25, "oxygen_bond_angstrom": 2.187, "share_of_its_oxygens_on_Si": 0.6, "share_of_its_oxygens_on_Hf": 0.4}, "Ba": {"effective_coordination_number": 5.43, "oxygen_bond_angstrom": 2.711, "share_of_its_oxygens_on_Si": 0.45, "share_of_its_oxygens_on_Hf": 0.65}}, "Si_O_Si_bridges": 44, "oxygens_on_one_Si": 8, "O_O_bonds": 0}, "structure_from_the_learned_potentials": {"cell_angstrom": [10.5, 10.5, 30.0], "elements": "O O O Si O O Si Si O O O O O O Si O O Si Si O O O Si O O Si Si Si Si O O O Si Si O O O O O O O O O Si O Si O O O O O O Si Si Si O Si O Si O Si O O Si O Si Si O O O O O O O Hf Hf O O O Hf O O O Hf O Hf Hf O O O O Hf O Hf O O Hf O Hf O Hf O O Hf O Hf O O O O O O Hf O O O O Hf Hf Hf O O O O O Hf O Hf O O O Hf Hf Hf O O Hf O Hf O O O O O O O Ag Ba Ba O Ba Ba O O Ba Ag O O Ba", "tags": "010101000100110001111001111100000010100001110011001100111000000011110011212111122111122221111111211112222122122221112211222111121211211221221121111111111111111", "positions_angstrom": [[1.491, 1.993, 9.079], [2.497, 4.262, 10.52], [9.067, 2.102, 5.573], [6.139, 9.452, 11.029], [9.126, 8.83, 7.73], [3.954, 3.928, 12.772], [10.117, 4.784, 8.454], [3.852, 3.66, 6.742], [1.049, 8.034, 7.797], [5.316, 8.354, 10.23], [8.272, 7.332, 5.73], [5.706, 0.946, 8.3], [7.219, 2.088, 10.085], [0.274, 10.152, 9.305], [5.2, 6.271, 7.356], [8.322, 10.027, 5.535], [3.523, 3.583, 8.302], [1.047, 0.781, 10.131], [2.553, 4.458, 12.156], [1.042, 8.165, 12.184], [9.19, 8.706, 12.417], [2.605, 4.09, 5.829], [10.39, 8.672, 8.733], [2.369, 0.085, 10.818], [9.922, 6.123, 12.1], [0.032, 2.586, 12.575], [7.933, 8.474, 13.447], [9.131, 4.914, 11.331], [1.323, 4.971, 6.204], [8.034, 4.657, 5.927], [4.728, 7.453, 6.35], [4.507, 6.543, 8.804], [7.152, 0.854, 9.051], [3.943, 8.838, 6.646], [2.838, 7.641, 10.504], [4.949, 4.838, 6.652], [10.105, 4.64, 10.027], [9.481, 3.463, 7.75], [6.614, 1.457, 5.854], [8.233, 0.871, 7.832], [0.058, 4.29, 5.464], [7.247, 10.001, 9.986], [1.314, 3.587, 12.712], [3.993, 7.93, 9.459], [1.112, 4.947, 7.832], [1.286, 8.006, 6.185], [0.24, 1.472, 11.36], [3.811, 2.111, 10.419], [4.82, 10.1, 6.22], [6.773, 6.34, 7.617], [10.336, 1.828, 13.952], [10.045, 7.762, 10.019], [9.26, 3.594, 6.133], [5.319, 1.043, 6.709], [2.72, 2.978, 9.553], [2.461, 6.017, 12.501], [3.645, 0.873, 11.49], [9.29, 6.03, 7.815], [9.034, 8.709, 6.106], [0.013, 8.662, 5.456], [8.076, 6.075, 6.734], [2.578, 8.879, 5.796], [1.52, 6.485, 5.707], [8.101, 0.973, 6.209], [6.663, 8.791, 12.403], [2.566, 7.584, 12.117], [10.121, 7.641, 11.633], [3.382, 8.494, 13.101], [3.565, 8.89, 8.225], [4.25, 2.17, 6.313], [5.074, 0.105, 11.482], [7.862, 9.694, 14.509], [6.86, 5.358, 23.837], [3.318, 2.881, 18.241], [4.148, 5.595, 23.937], [4.315, 9.612, 20.295], [9.25, 3.539, 12.234], [10.209, 9.136, 16.089], [10.438, 5.634, 17.144], [4.265, 1.692, 23.976], [8.172, 0.243, 23.979], [2.603, 3.817, 15.528], [4.008, 9.564, 18.187], [0.289, 5.409, 19.006], [5.042, 5.285, 18.594], [6.93, 7.285, 23.151], [1.366, 3.551, 22.368], [5.227, 7.308, 24.37], [10.446, 3.475, 23.956], [0.012, 7.361, 19.813], [1.603, 0.961, 17.904], [1.828, 2.266, 19.485], [6.947, 7.03, 18.935], [8.611, 7.652, 20.072], [8.279, 1.319, 21.71], [5.663, 1.341, 17.533], [9.523, 9.066, 23.772], [4.426, 7.617, 19.801], [7.072, 4.926, 18.875], [8.736, 9.172, 18.671], [3.663, 0.999, 17.486], [7.989, 8.043, 24.544], [8.275, 6.168, 22.006], [9.138, 5.095, 23.531], [5.656, 1.942, 22.544], [5.251, 7.649, 17.893], [2.679, 2.102, 22.895], [4.859, 5.382, 22.122], [5.982, 0.1, 20.476], [2.294, 5.008, 23.374], [2.943, 10.484, 24.136], [8.448, 8.999, 22.062], [6.35, 3.864, 22.389], [8.272, 1.057, 16.599], [3.18, 9.289, 21.9], [2.729, 0.595, 20.336], [10.222, 6.755, 24.017], [4.138, 8.922, 23.606], [3.64, 4.766, 16.99], [8.347, 9.567, 16.554], [4.596, 3.642, 24.451], [5.456, 0.003, 24.097], [7.983, 3.282, 23.435], [5.098, 3.694, 15.998], [0.229, 3.352, 18.979], [6.668, 2.338, 16.236], [6.745, 3.8, 20.461], [9.35, 1.787, 23.313], [2.541, 3.839, 20.7], [0.171, 0.337, 23.924], [5.965, 1.913, 14.35], [3.986, 2.719, 14.435], [6.792, 0.102, 22.471], [3.625, 5.619, 20.189], [3.459, 1.002, 15.572], [2.842, 7.335, 23.832], [1.652, 0.206, 22.403], [2.253, 6.686, 20.945], [1.258, 6.813, 22.625], [5.763, 8.756, 22.203], [0.491, 1.779, 21.591], [0.084, 5.097, 21.922], [0.8, 8.782, 22.74], [7.611, 3.706, 17.406], [8.827, 5.57, 19.511], [4.125, 6.696, 16.572], [9.17, 6.455, 15.673], [1.128, 8.821, 18.094], [0.126, 3.033, 16.252], [7.66, 5.303, 10.991], [5.718, 4.207, 10.314], [5.104, 9.573, 14.539], [6.445, 8.753, 16.766], [2.381, 5.501, 18.529], [0.972, 10.05, 14.013], [7.124, 1.921, 12.387], [7.862, 7.073, 14.166], [3.319, 1.272, 12.999], [7.955, 1.358, 19.313]]}, "structure_after_r2SCAN": {"cell_angstrom": [10.5, 10.5, 30.0], "elements": "O O O Si O O Si Si O O O O O O Si O O Si Si O O O Si O O Si Si Si Si O O O Si Si O O O O O O O O O Si O Si O O O O O O Si Si Si O Si O Si O Si O O Si O Si Si O O O O O O O Hf Hf O O O Hf O O O Hf O Hf Hf O O O O Hf O Hf O O Hf O Hf O Hf O O Hf O Hf O O O O O O Hf O O O O Hf Hf Hf O O O O O Hf O Hf O O O Hf Hf Hf O O Hf O Hf O O O O O O O Ag Ba Ba O Ba Ba O O Ba Ag O O Ba", "tags": "010101000100110001111001111100000010100001110011001100111000000011110011212111122111122221111111211112222122122221112211222111121211211221221121111111111111111", "positions_angstrom": [[1.491, 1.993, 9.079], [2.464, 4.289, 10.465], [9.067, 2.102, 5.573], [6.13, 9.439, 11.002], [9.126, 8.83, 7.73], [3.946, 3.98, 12.654], [10.117, 4.784, 8.454], [3.852, 3.66, 6.742], [1.049, 8.034, 7.797], [5.308, 8.346, 10.203], [8.272, 7.332, 5.73], [5.706, 0.946, 8.3], [7.237, 2.098, 10.068], [0.252, 10.16, 9.301], [5.2, 6.271, 7.356], [8.322, 10.027, 5.535], [3.523, 3.583, 8.302], [1.035, 0.786, 10.121], [2.521, 4.504, 12.093], [1.022, 8.212, 12.188], [9.161, 8.754, 12.354], [2.605, 4.09, 5.829], [10.39, 8.672, 8.733], [2.371, 0.079, 10.762], [9.904, 6.154, 12.098], [0.01, 2.629, 12.549], [7.927, 8.529, 13.406], [9.127, 4.953, 11.304], [1.323, 4.971, 6.204], [8.034, 4.657, 5.927], [4.728, 7.453, 6.35], [4.507, 6.543, 8.804], [7.152, 0.854, 9.051], [3.943, 8.838, 6.646], [2.809, 7.644, 10.479], [4.949, 4.838, 6.652], [10.124, 4.657, 10.025], [9.481, 3.463, 7.75], [6.614, 1.457, 5.854], [8.233, 0.871, 7.832], [0.058, 4.29, 5.464], [7.248, 9.999, 9.974], [1.292, 3.633, 12.657], [3.978, 7.926, 9.453], [1.112, 4.947, 7.832], [1.286, 8.006, 6.185], [0.24, 1.485, 11.359], [3.82, 2.122, 10.372], [4.82, 10.1, 6.22], [6.773, 6.34, 7.617], [10.325, 1.918, 13.948], [10.058, 7.757, 10.011], [9.26, 3.594, 6.133], [5.319, 1.043, 6.709], [2.709, 2.986, 9.539], [2.421, 6.051, 12.471], [3.643, 0.876, 11.421], [9.29, 6.03, 7.815], [9.034, 8.709, 6.106], [0.013, 8.662, 5.456], [8.076, 6.075, 6.734], [2.578, 8.879, 5.796], [1.52, 6.485, 5.707], [8.101, 0.973, 6.209], [6.639, 8.753, 12.361], [2.536, 7.619, 12.095], [10.11, 7.674, 11.631], [3.388, 8.536, 13.036], [3.565, 8.89, 8.225], [4.25, 2.17, 6.313], [5.066, 0.101, 11.428], [7.801, 9.8, 14.393], [6.734, 5.414, 23.607], [3.361, 2.924, 18.091], [4.022, 5.652, 23.707], [4.177, 9.659, 20.103], [9.225, 3.572, 12.194], [10.156, 9.242, 15.947], [10.573, 6.068, 17.255], [4.139, 1.749, 23.747], [8.046, 0.3, 23.749], [2.587, 3.905, 15.374], [3.947, 9.625, 17.993], [0.371, 5.603, 19.135], [5.045, 5.372, 18.397], [6.804, 7.342, 22.921], [1.24, 3.608, 22.138], [5.1, 7.364, 24.14], [10.32, 3.532, 23.726], [-0.069, 7.596, 19.88], [1.568, 1.088, 17.667], [1.786, 2.352, 19.256], [6.855, 7.152, 18.817], [8.52, 7.806, 19.934], [8.145, 1.371, 21.488], [5.649, 1.414, 17.248], [9.396, 9.122, 23.542], [4.258, 7.658, 19.613], [7.094, 5.061, 18.705], [8.684, 9.304, 18.507], [3.639, 1.069, 17.309], [7.863, 8.1, 24.314], [8.149, 6.224, 21.776], [9.012, 5.151, 23.301], [5.529, 1.998, 22.314], [5.197, 7.747, 17.727], [2.553, 2.158, 22.665], [4.732, 5.439, 21.892], [5.831, 0.171, 20.249], [2.168, 5.064, 23.144], [2.817, 10.541, 23.906], [8.321, 9.055, 21.832], [6.224, 3.92, 22.159], [8.289, 1.2, 16.444], [3.029, 9.294, 21.682], [2.573, 0.62, 20.139], [10.095, 6.811, 23.787], [4.012, 8.978, 23.376], [3.663, 4.875, 16.793], [8.319, 9.71, 16.43], [4.469, 3.699, 24.222], [5.33, 0.059, 23.867], [7.857, 3.339, 23.205], [5.11, 3.788, 15.79], [0.228, 3.536, 18.837], [6.693, 2.457, 16.028], [6.712, 3.898, 20.256], [9.224, 1.843, 23.084], [2.5, 3.874, 20.515], [0.044, 0.394, 23.694], [5.949, 1.967, 14.179], [3.963, 2.782, 14.321], [6.666, 0.159, 22.241], [3.602, 5.649, 19.961], [3.408, 1.063, 15.406], [2.715, 7.392, 23.602], [1.526, 0.262, 22.173], [2.012, 6.528, 20.627], [1.132, 6.869, 22.395], [5.637, 8.813, 21.974], [0.351, 1.844, 21.386], [-0.047, 5.144, 21.648], [0.674, 8.838, 22.51], [7.608, 3.844, 17.227], [8.831, 5.756, 19.294], [4.131, 6.798, 16.357], [9.238, 6.685, 15.754], [1.034, 8.869, 17.968], [0.03, 3.391, 16.171], [7.674, 5.359, 10.908], [5.7, 4.227, 10.37], [5.093, 9.654, 14.457], [6.419, 8.86, 16.648], [2.408, 5.479, 18.312], [1.044, 10.195, 14.001], [7.089, 1.906, 12.289], [7.92, 7.155, 14.183], [3.291, 1.321, 12.9], [7.826, 1.488, 19.114]]}, "run_times": ["melt and quench of 2 cells with the learned potential PET-MAD, 64 runs (159 atoms): 2,078 to 5,082 s each on 4 vCPUs (AMD EPYC, Intel Xeon).", "r²SCAN relaxation, 126 runs (159 atoms): 127 to 819 s each on 16 vCPUs (AMD EPYC, Intel Xeon).", "HSE06 single point, 4 runs (159 atoms): 568 to 1,014 s each on 16 vCPUs (AMD EPYC, Intel Xeon)."]}